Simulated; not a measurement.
{"formula": "Hf2RhIrBi2", "space_group": "Pm", "property": "refractive index and optical absorption", "method": {"name": "r²SCAN by independent particles, moved to HSE06's gap, without excitons, local fields, phonons or spin–orbit coupling", "program": "dft"}, "notes": ["Optical spectrum by independent particles, in the DFT code with r²SCAN, without excitons, local fields, phonons or spin–orbit coupling. Every transition is moved up by 0.26 eV, which makes the least direct gap 0.40 eV, as in HSE06. That is also its band gap.", "The remaining notes are on the crystal's structure and ground state.", "The ground state's band edges weren't searched for again with spin–orbit coupling, so its gap with that may be too wide. The ground state's two gaps alone don't show whether spin–orbit coupling has inverted the bands.", "Without spin–orbit coupling, the gap in r²SCAN of a compound of Pb, Bi or Po can be far wider than the real one, as it is in PbTe and Bi₂Te₃."], "caution": "Some of these results are doubtful; see the notes after them.", "values": {"refractive_index_at_589_nm": null, "onset_of_direct_absorption_at_1_per_μm_eV": null}, "structure": {"cell": {"a": 7.838, "b": 4.524, "c": 15.002, "beta": 100.01}, "sites": [["Hf", "1a", 0, 0, 0], ["Hf", "1a", 0.2493, 0, 0.7494], ["Hf", "1a", 0.498, 0, 0.4985], ["Hf", "1a", 0.7487, 0, 0.2492], ["Hf", "1b", 0.2466, 0.5, 0.2482], ["Hf", "1b", 0.4956, 0.5, 0.9982], ["Hf", "1b", 0.7458, 0.5, 0.7485], ["Hf", "1b", 0.9968, 0.5, 0.4984], ["Rh", "1a", 0.4352, 0, 0.3105], ["Rh", "1a", 0.6852, 0, 0.0618], ["Rh", "1a", 0.9348, 0, 0.8116], ["Rh", "1b", 0.9346, 0.5, 0.3106], ["Ir", "1a", 0.1852, 0, 0.5613], ["Ir", "1b", 0.1856, 0.5, 0.0617], ["Ir", "1b", 0.4354, 0.5, 0.8114], ["Ir", "1b", 0.6849, 0.5, 0.5614], ["Bi", "1a", 0.1224, 0, 0.3722], ["Bi", "1a", 0.3764, 0, 0.1248], ["Bi", "1a", 0.6266, 0, 0.8756], ["Bi", "1a", 0.8735, 0, 0.6254], ["Bi", "1b", 0.1188, 0.5, 0.8727], ["Bi", "1b", 0.3718, 0.5, 0.6234], ["Bi", "1b", 0.6217, 0.5, 0.3721], ["Bi", "1b", 0.8694, 0.5, 0.1239]], "relaxed_in": "r²SCAN", "starting_structure": "a calculated one from the Open Quantum Materials Database"}, "ground_state": {"method": "r²SCAN", "program": "dft", "energy_above_hull_meV_per_atom": 0, "magnetic_order": "none"}, "notes_on_the_results": {"notes": ["The unshifted direct gap is under 0.15 eV. The dipoles grow as one over that gap, and a shift doesn't shrink them, so the absorption near the edge can be far too high. So none of the figures in these notes is given as a value.", "The transition across r²SCAN's least direct gap, at Γ, is allowed: its Kane energy 2|p|²/m is 4.04 eV, as a mean over polarisations. That is summed over the 3 transitions within about 0.03 eV of the lowest.", "Averaged over polarisations, absorption reaches 1 per μm (10⁴ cm⁻¹) at 0.45 eV, which is 0.05 eV above the band gap of 0.40 eV, and 10 per μm at 1.73 eV. At 589 nm (2.10 eV) it is 14 per μm.", "The polarisations' onsets lie close together: their spread, from where one reaches 1 per μm to where all do, is 0.01 eV.", "Up to 7 eV, the mean ε₂, smoothed by 0.1 eV, has peaks of 26 at 3.1 eV, 25 at 3.7 eV and 17 at 5.1 eV.", "With the ions held, the mean permittivity is 18.67 in the static limit, for a long-wave index of 4.32 and a birefringence of 0.013. At 589 nm the mean refractive index is 4.56, with a birefringence of 0.008. That photon's energy lies above the direct gap, so the index there is the real part of a complex one, and can change fast with the wavelength. The mean index rises by 0.5203 from 656 to 486 nm, for an Abbe number of 6.8, which doesn't count, since the crystal absorbs at or near those wavelengths.", "Sunlight (AM1.5G) offers 66.9 mA/cm² above the band gap of 0.40 eV, of which a film 500 nm thick on a mirror, with no reflection at its front, absorbs 65.4. With only the radiative loss of a perfect absorber with that gap, the film's efficiency would be 9.4%.", "The shift exceeds the gap that it corrects, so the strength of the absorption near the edge is uncertain. With Bi, spin–orbit coupling could lower the edge by anything from almost nothing to about 1.2 eV, and no value from this spectrum is corrected for that."], "on_the_method": {"known_error": "Our tests don't cover a spectrum that fails its checks."}}, "run_times": {"this_property": ["HSE06 single point with band energies, 2 runs (24 atoms, 32 k-points): 90 s (bands at 5 k-points) and 3.2 min (bands at 3 k-points) on 32 vCPUs (Intel Xeon).", "r²SCAN single point with independent-particle optics (24 atoms, 70 k-points, 411 bands, k·p interpolation between the k-points): 7.1 min on 16 vCPUs (Intel Xeon).", "r²SCAN single point with independent-particle optics (24 atoms, 70 k-points, 1 k-point for the optics, 110 empty bands): 2.8 min on 16 vCPUs (Intel Xeon).", "Together these used 5.1 vCPU-hours."]}}